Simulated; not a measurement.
{"formula": "Mg3As2", "space_group": "Ia-3", "property": "infrared spectrum", "method": {"name": "r²SCAN, from the harmonic vibrations at Γ and the Born charges", "program": "dft", "known_error": "In our tests of r²SCAN on 200 measured infrared and Raman lines of 41 crystals, half of the frequencies were within 1.6% and nine in ten within 7%, soft ones worst, but no intensity was compared with a measurement."}, "notes": ["By symmetry, the optical modes are 4Ag + 4Eg + 14Tg, seen in Raman spectra alone; 16Tu, seen in infrared spectra alone; and 5Au + 5Eu, seen in neither.", "Only a few kinds of bond are examined in naming a mode's motion, so it may also stretch others.", "The lines are at their harmonic, transverse frequencies. Stability away from Γ wasn't calculated. Intensities are areas, averaged over directions and for a mole of the formula as it's written. A relative one has the largest as 100, and is null where symmetry forbids the line. Only the main shares of the kinetic energy are given.", "The remaining notes are on the crystal's structure and ground state.", "The gap in r²SCAN is typically 20 to 30% too narrow, by our tests."], "structure": {"cell": {"a": 12.362}, "sites": [["Mg", "48e", 0.105, 0.1357, 0.6295], ["As", "8a", 0, 0, 0], ["As", "24d", 0.2722, 0, 0.25]], "relaxed_in": "r²SCAN", "starting_structure": "a calculated one from the Materials Project"}, "values": {"infrared_active_lines": 16, "strongest_line_cm-1": 255, "its_intensity_km_per_mol": 1401, "total_intensity_km_per_mol": 1899, "highest_polar_longitudinal_frequency_cm-1": 327, "lines": [{"frequency_cm-1": 68, "symmetry": "Au", "relative_intensity": null, "raman_active": false, "kinetic_energy": "As 80%, Mg 20%"}, {"frequency_cm-1": 71, "symmetry": "Tu", "relative_intensity": 0, "raman_active": false, "kinetic_energy": "As 76%, Mg 24%"}, {"frequency_cm-1": 83, "symmetry": "Tg", "relative_intensity": null, "raman_active": true, "kinetic_energy": "As 76%, Mg 24%"}, {"frequency_cm-1": 88, "symmetry": "Eu", "relative_intensity": null, "raman_active": false, "kinetic_energy": "As 73%, Mg 27%"}, {"frequency_cm-1": 90, "symmetry": "Tg", "relative_intensity": null, "raman_active": true, "kinetic_energy": "As 75%, Mg 25%"}, {"frequency_cm-1": 93, "symmetry": "Tu", "relative_intensity": 0, "raman_active": false, "kinetic_energy": "As 71%, Mg 29%"}, {"frequency_cm-1": 112, "symmetry": "Tu", "relative_intensity": 0, "raman_active": false, "kinetic_energy": "As 64%, Mg 36%"}, {"frequency_cm-1": 116, "symmetry": "Ag", "relative_intensity": null, "raman_active": true, "kinetic_energy": "As 75%, Mg 25%"}, {"frequency_cm-1": 117, "symmetry": "Tg", "relative_intensity": null, "raman_active": true, "kinetic_energy": "As 69%, Mg 31%"}, {"frequency_cm-1": 120, "symmetry": "Tu", "relative_intensity": 0, "raman_active": false, "kinetic_energy": "As 78%, Mg 22%"}, {"frequency_cm-1": 120, "symmetry": "Eg", "relative_intensity": null, "raman_active": true, "kinetic_energy": "As 69%, Mg 31%"}, {"frequency_cm-1": 123, "symmetry": "Tu", "relative_intensity": 0, "raman_active": false, "kinetic_energy": "As 77%, Mg 23%"}, {"frequency_cm-1": 136, "symmetry": "Au", "relative_intensity": null, "raman_active": false, "kinetic_energy": "As 81%, Mg 19%"}, {"frequency_cm-1": 144, "symmetry": "Tg", "relative_intensity": null, "raman_active": true, "kinetic_energy": "As 75%, Mg 25%"}, {"frequency_cm-1": 153, "symmetry": "Tu", "relative_intensity": 0, "raman_active": false, "kinetic_energy": "As 82%, Mg 18%"}, {"frequency_cm-1": 158, "symmetry": "Eu", "relative_intensity": null, "raman_active": false, "kinetic_energy": "As 75%, Mg 25%"}, {"frequency_cm-1": 161, "symmetry": "Tg", "relative_intensity": null, "raman_active": true, "kinetic_energy": "As 76%, Mg 24%"}, {"frequency_cm-1": 182, "symmetry": "Tu", "relative_intensity": 0, "raman_active": false, "kinetic_energy": "Mg 65%, As 35%"}, {"frequency_cm-1": 185, "symmetry": "Tg", "relative_intensity": null, "raman_active": true, "kinetic_energy": "Mg 90%"}, {"frequency_cm-1": 188, "symmetry": "Ag", "relative_intensity": null, "raman_active": true, "kinetic_energy": "Mg 99%"}, {"frequency_cm-1": 190, "symmetry": "Eg", "relative_intensity": null, "raman_active": true, "kinetic_energy": "Mg 99%"}, {"frequency_cm-1": 191, "symmetry": "Tg", "relative_intensity": null, "raman_active": true, "kinetic_energy": "Mg 93%", "motion": "stretches Mg–As"}, {"frequency_cm-1": 192, "symmetry": "Tu", "relative_intensity": 0, "raman_active": false, "kinetic_energy": "As 63%, Mg 37%"}, {"frequency_cm-1": 203, "symmetry": "Eu", "relative_intensity": null, "raman_active": false, "kinetic_energy": "Mg 87%", "motion": "stretches Mg–As"}, {"frequency_cm-1": 203, "symmetry": "Au", "relative_intensity": null, "raman_active": false, "kinetic_energy": "Mg 87%", "motion": "stretches Mg–As"}, {"frequency_cm-1": 209, "symmetry": "Tu", "relative_intensity": 0, "raman_active": false, "kinetic_energy": "Mg 82%, As 18%", "motion": "stretches Mg–As"}, {"frequency_cm-1": 215, "symmetry": "Tu", "relative_intensity": 16, "raman_active": false, "kinetic_energy": "Mg 70%, As 30%", "motion": "stretches Mg–As"}, {"frequency_cm-1": 221, "symmetry": "Tg", "relative_intensity": null, "raman_active": true, "kinetic_energy": "Mg 90%", "motion": "stretches Mg–As"}, {"frequency_cm-1": 227, "symmetry": "Tg", "relative_intensity": null, "raman_active": true, "kinetic_energy": "Mg 88%", "motion": "stretches Mg–As"}, {"frequency_cm-1": 236, "symmetry": "Tu", "relative_intensity": 0, "raman_active": false, "kinetic_energy": "Mg 77%, As 23%", "motion": "stretches Mg–As"}, {"frequency_cm-1": 238, "symmetry": "Tg", "relative_intensity": null, "raman_active": true, "kinetic_energy": "Mg 70%, As 30%", "motion": "stretches Mg–As"}, {"frequency_cm-1": 241, "symmetry": "Tu", "relative_intensity": 1, "raman_active": false, "kinetic_energy": "Mg 66%, As 34%", "motion": "stretches Mg–As"}, {"frequency_cm-1": 244, "symmetry": "Eg", "relative_intensity": null, "raman_active": true, "kinetic_energy": "Mg 70%, As 30%", "motion": "stretches Mg–As"}, {"frequency_cm-1": 255, "symmetry": "Tu", "relative_intensity": 100, "raman_active": false, "kinetic_energy": "Mg 68%, As 32%", "motion": "stretches Mg–As"}, {"frequency_cm-1": 258, "symmetry": "Eu", "relative_intensity": null, "raman_active": false, "kinetic_energy": "Mg 73%, As 27%", "motion": "stretches Mg–As"}, {"frequency_cm-1": 262, "symmetry": "Tg", "relative_intensity": null, "raman_active": true, "kinetic_energy": "Mg 86%", "motion": "stretches Mg–As"}, {"frequency_cm-1": 267, "symmetry": "Au", "relative_intensity": null, "raman_active": false, "kinetic_energy": "Mg 94%", "motion": "stretches Mg–As"}, {"frequency_cm-1": 271, "symmetry": "Ag", "relative_intensity": null, "raman_active": true, "kinetic_energy": "Mg 76%, As 24%", "motion": "stretches Mg–As"}, {"frequency_cm-1": 277, "symmetry": "Tg", "relative_intensity": null, "raman_active": true, "kinetic_energy": "Mg 79%, As 21%", "motion": "stretches Mg–As"}, {"frequency_cm-1": 285, "symmetry": "Au", "relative_intensity": null, "raman_active": false, "kinetic_energy": "Mg 80%, As 20%", "motion": "stretches Mg–As"}, {"frequency_cm-1": 286, "symmetry": "Tu", "relative_intensity": 10, "raman_active": false, "kinetic_energy": "Mg 84%, As 16%", "motion": "stretches Mg–As"}, {"frequency_cm-1": 290, "symmetry": "Tu", "relative_intensity": 0, "raman_active": false, "kinetic_energy": "Mg 80%, As 20%", "motion": "stretches Mg–As"}, {"frequency_cm-1": 300, "symmetry": "Tg", "relative_intensity": null, "raman_active": true, "kinetic_energy": "Mg 86%", "motion": "stretches Mg–As"}, {"frequency_cm-1": 314, "symmetry": "Tu", "relative_intensity": 4, "raman_active": false, "kinetic_energy": "Mg 86%", "motion": "stretches Mg–As"}, {"frequency_cm-1": 326, "symmetry": "Eu", "relative_intensity": null, "raman_active": false, "kinetic_energy": "Mg 89%", "motion": "stretches Mg–As"}, {"frequency_cm-1": 331, "symmetry": "Ag", "relative_intensity": null, "raman_active": true, "kinetic_energy": "Mg 100%", "motion": "stretches Mg–As"}, {"frequency_cm-1": 332, "symmetry": "Tg", "relative_intensity": null, "raman_active": true, "kinetic_energy": "Mg 89%", "motion": "stretches Mg–As"}, {"frequency_cm-1": 335, "symmetry": "Eg", "relative_intensity": null, "raman_active": true, "kinetic_energy": "Mg 100%", "motion": "stretches Mg–As"}]}, "ground_state": {"method": "r²SCAN", "program": "dft", "energy_above_hull_meV_per_atom": 0, "magnetic_order": "none"}, "notes_on_the_results": {"notes": ["The Born charges, as means over directions and each element's atoms, are 1.86 for Mg and −2.79 for As. A line's dipole needn't follow from the mean Born charges, since their principal values run from −3.22 to −2.12 for As. A flat surface's strongest phonon polariton, at which the permittivity is −1, lies at 323 cm⁻¹, and most of its motion is that of lines of higher frequency than the one at 255 cm⁻¹."]}, "run_times": {"this_property": ["r²SCAN DFPT Γ-point phonons, permittivity and Born charges with their ground state (40 atoms, 3×3×3 k-mesh, further k-points of its own for the field's response): 2.6 min on 16 vCPUs (AMD EPYC)."]}}